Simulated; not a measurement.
{"formula": "Y2CoRhO6", "space_group": "P2_1/c", "property": "band gap", "method": {"name": "HSE06, without phonons or spin–orbit coupling, but for the values that name the coupling", "program": "dft", "known_error": "In our tests on eight compounds of Cr, Fe, Co or Ni without moments, HSE06's gap was always wider than the measured one, by 0.5 to 2.3 eV, about as much as it lay above plain r²SCAN's."}, "notes": ["If this gap lies between the filled and the empty d levels of Co, HSE06 may overstate it, since in pyrite it sets such levels over 1 eV farther apart than GW does (Zhang and Jiang, 2021, Front. Chem. 9, 747972).", "Coordinates of k are in the reciprocal axes of the conventional cell."], "values": {"band_gap_eV": 2.57, "gap_type": "indirect", "valence_top_at": "zone-boundary point k = (0.5, 0, −1)", "conduction_bottom_at": "Γ", "least_direct_gap_eV": 2.62, "least_direct_gap_at": "Γ", "band_gap_with_spin_orbit_eV": 2.56}, "structure": {"cell": {"a": 5.185, "b": 5.59, "c": 9.139, "beta": 125.08}, "sites": [["Y", "4e", 0.2259, 0.0775, 0.7497], ["Co", "2a", 0, 0, 0], ["Rh", "2d", 0.5, 0, 0.5], ["O", "4e", 0.12, 0.2036, 0.4421], ["O", "4e", 0.2524, 0.6863, 0.4459], ["O", "4e", 0.3574, 0.0393, 0.2422]], "relaxed_in": "r²SCAN+U (U = 2.3 eV on Co)", "starting_structure": "a calculated one from the Alexandria database"}, "ground_state": {"method": "r²SCAN+U", "program": "dft", "energy_above_hull_meV_per_atom": 24, "band_gap_eV": 1.25, "magnetic_order": "none"}, "notes_on_the_results": {"notes": ["The gap with spin–orbit coupling is HSE06's, less the 0.01 eV that the coupling takes from the gap in r²SCAN on this structure."]}, "run_times": {"this_property": ["HSE06 single point with band energies (20 atoms, 72 k-points, bands at 7 k-points): 44 s on 16 vCPUs (AMD EPYC).", "r²SCAN single point (20 atoms, 48 k-points): 10 s on 4 vCPUs (AMD EPYC).", "r²SCAN single point (20 atoms, 200 k-points): 10 s on 16 vCPUs (AMD EPYC).", "r²SCAN single point with band energies, 2 runs (20 atoms, 48 k-points): 8 s (bands at 38 k-points) and 10 s (bands at 113 k-points) on 16 vCPUs (AMD EPYC).", "r²SCAN+SOC single point with band energies (20 atoms, 48 k-points, with a search for the band edges over many further k-points): 17 s on 16 vCPUs (AMD EPYC).", "Together these used 24 vCPU-minutes.", "Of these, the runs added for a hybrid functional (methods run: HSE06) used 12 vCPU-minutes.", "Of these, the runs added for a study of the band edges with spin–orbit coupling (methods run: r²SCAN, r²SCAN+SOC) used 13 vCPU-minutes.", "A calculation may also rest on runs that weren't added for it."]}}